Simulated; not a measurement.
{"reaction": "[RuF(OH)₄(H₂O)]⁻ + H⁺ + e⁻ ⇌ [RuF(OH)₃(H₂O)₂]⁻", "what": "Reduction of Ru(IV) with 1 × fluoride, at a net charge of −1, to Ru(III), with a proton for each electron", "ligand": {"name": "fluoride", "as_a_neutral_molecule": "HF", "SMILES_without_its_movable_protons,_and_with_its_donors_numbered": "[F-:1]"}, "about": "An equilibrium in water at 25 °C and infinite dilution, of the sort that decides what wet etches, cleans and polishes dissolve and keep in solution. A complex here has one central atom, and is given in its lowest form found, with whatever number of bound waters that has. Ions and ligands are crossed to fill series, so many of these species would really precipitate, polymerise or react further, or form too slowly to be seen, and none of that is considered.", "series": ["Reduction of M(IV) with 1 × fluoride, at a net charge of −1, to M(III), with a proton for each electron", "Reduction of Ru(IV) with 1 × L, at a net charge of −1, to Ru(III), with a proton for each electron", "Reduction of Ru(IV) with n × fluoride, at a net charge of −1, to Ru(III), with a proton for each electron", "Reduction of Ru(IV) with 1 × fluoride, at a net charge of q, to Ru(III), with a proton for each electron"], "method": {"solvent": "There are two models of the water, both inside a continuum. The fuller one gives each solute 12 explicit outer waters, beyond any that are bound to its centre. The other has no outer waters. The continuum has no hydrogen bonds, and hydrates small or highly charged ions too weakly, so without outer waters a reaction that neutralises charge is often too favourable by many powers of ten.", "structures": "The learned potential OrbMol-v2, with a cheap continuum and corrections from DFT, searched the number of bound waters, the donors, the protons' places, the shape and the conformation. The lowest forms were then relaxed in B3LYP-D4 by PySCF, in C-PCM water with SMD's radii, with def2-SVP on H to F, def2-TZVP on heavier atoms (less the main groups' f functions), and diffuse functions on N, chalcogens and halogens. They were ranked by their free energy in ωB97M-V, the main method, less 8 kJ/mol for each bound water, which is our estimate of its gain from outer waters. The lowest was given outer waters, as were any close second and any likely form with one or two more bound waters, which may last only among outer ones. The lowest of those was then taken, by that method and the potential's vibrations, or by DFT's own where those were in doubt. It's used in every method. The model with no outer waters uses the form from which that cluster was begun, which needn't be its own lowest. Except under its clusters, a species is described below as it is with no outer waters.", "outer_waters": "The learned potential searched about 250 arrangements of the outer waters on that form, and B3LYP-D4 relaxed the whole of the likeliest cluster in which the solute keeps its protons and ligands. Its vibrations are from one-sided differences of DFT's forces, less the potential's estimate of their anharmonic error. A solute X has the chemical potential of X(H₂O)₁₂, less that of (H₂O)₁₂ at a twelfth of the liquid's concentration. One minimum so stands for the liquid's many arrangements. Bound waters may come off as it relaxes, which leaves more than 12 outer ones, and those further ones are subtracted at water's own chemical potential. The solute's conformation isn't searched again among the waters, so it may keep an inner hydrogen bond that they would really open. A free ligand, or an ion with only water's ligands, usually has the mean of two or three independent searches. Any CCSD(T) value with outer waters is ωB97M-V's, plus what CCSD(T) changes in the reaction without them, in which each proton is for this counted as H₃O⁺ less H₂O. There is none if a species has another form among the waters.", "free_energies": "All methods share the terms for nuclear motion: a rigid rotor with B3LYP-D4's unscaled harmonic vibrations, from differences of its forces, with Grimme's free-rotor entropy for modes under about 100 cm⁻¹. Small imaginary wavenumbers, which waters' nearly free turns often give, count as real. The terms include the spin's multiplicity and the symmetry number, which for a complex and its clusters is that of its donors on the nearest ideal polyhedron, halved if it's chiral and its ligand isn't. A linear complex has the whole molecule's, if that is larger. Other forms, conformers and orbital degeneracy aren't counted. Solutes are at 1 mol/L, and water is the pure liquid.", "stand_ins": "So it searched again, with a closed-shell element standing in for the centre, for the forms and outer waters of [RuF(OH)₄(H₂O)]⁻, and for the forms and outer waters of [RuF(OH)₃(H₂O)₂]⁻. DFT relaxed both results with the real element, and the second was taken if it was clearly lower or a new form.", "energies": "Final energies are single points by PySCF, in the def2-TZVPD basis with density fitting, in SMD's continuum of water at 25 °C, with SMD18's radii for Br and I and at least 2 Å for each metal. Elements past Kr have def2's scalar-relativistic core potentials, and there is no other relativity, no spin–orbit coupling and no counterpoise correction. The second continuum is C-PCM, with 1.2 times the van der Waals radii (1.32 Å for H, and at least 2.4 Å for metals) and no surface tensions. The values in a vacuum are on the same structures. There most ions with two or more negative charges don't bind their last electrons, which only the basis holds in. Open shells are unrestricted. Several fillings of the centre's open shell were tried where its levels lie close. ", "water": "With outer waters, a water molecule's chemical potential is the step from (H₂O)₁₂ to (H₂O)₁₃, by the means of about 16 searches of each. Without them, it's that of one molecule in the continuum, at 55.34 mol/L.", "electrons": "The electron is at the standard hydrogen electrode, with H₂ gas at 1 bar calculated in the same method.", "properties": "Charges, spins and Wiberg's bond orders are of ωB97M-V's orbitals in SMD, in intrinsic atomic orbitals that are built on the free atoms' Hartree–Fock orbitals. The frontier levels are that calculation's too, where the lowest empty one is often a diffuse state, and the dipole is about the centre of mass.", "tests": "Of 464 species that were searched again with twice the starts, 13 came out over 14 kJ/mol lower with outer waters, which is 2.5 powers of ten in a constant, and 13 as much higher. The largest fall was 25 kJ/mol. Of 925 searches of outer waters on ions that had several, 1 ended over 25 kJ/mol above their middle one, or the lower of two. Such a stray is left out, but wouldn't be noticed in a complex with a ligand, which nearly always has only one. In 189 reactions with no outer waters, ωB97M-V/def2-QZVPPD was 2.9 kJ/mol from the main method on average (4.2% of their free energies' mean size). In 189 reactions with no outer waters, ωB97M-V by Psi4 was 0.9 kJ/mol from the main method on average (1.3% of their free energies' mean size).", "runs": "The runs below include those on rival forms, whose warnings needn't apply to the forms that are used."}, "doubts": ["Some of these results are doubtful; see the notes after them."], "results": [{"model": "with 12 outer waters", "equation": "[RuF(OH)₄(H₂O)]⁻ + H⁺ + e⁻ ⇌ [RuF(OH)₃(H₂O)₂]⁻", "known_error": "Against 76 potentials that were measured, or follow from measured constants, ωB97M-V's values with 12 outer waters were 0.20 V off on average (34% of their mean size), with a mean error of +0.12. The other methods' average misses were: PBE0-D3(BJ) 0.19, r²SCAN-D4 0.31, CCSD(T) 0.08 (on 12). Between like-charged cases that differ only in the ion or the ligand, the 104 changes were off by 35% of their measured mean size, and 96% of the 83 of 0.2 V or more had the right sign. Within one oxidation state, the 46 changes were off by 14% of their measured mean size, and 100% of the 35 of 0.2 V or more had the right sign. The check of ωB97M-V, whose marks were 0.3 V, 50% and 85%, was passed. For the 6 with this case's charges, the mean error was +0.17, with a standard deviation of 0.39. Too few have this ion or this ligand to give an error for those.", "scatter": "Independent searches of one solute's outer waters scatter by about 6 kJ/mol, which here is a standard deviation of about 0.08 in the value.", "standard potential against the hydrogen electrode, in V": {"ωB97M-V": 0.81, "PBE0-D3(BJ)": 0.53, "r²SCAN-D4": 0.09}, "agreement": "The 3 methods agree in sign, and span 0.72, or 89% of ωB97M-V's value. They share the structures and the model of the water, whose errors aren't in that spread."}, {"model": "with no outer waters", "equation": "[RuF(OH)₄(H₂O)]⁻ + H⁺ + e⁻ ⇌ [RuF(OH)₃(H₂O)₂]⁻", "known_error": "Against 76 potentials that were measured, or follow from measured constants, ωB97M-V's values with no outer waters were 0.47 V off on average (83% of their mean size), with a mean error of +0.43. The other methods' average misses were: PBE0-D3(BJ) 0.36, r²SCAN-D4 0.27, LC-ωPBE-D3(BJ) 0.44, CCSD(T) 0.29 (on 12). Between like-charged cases that differ only in the ion or the ligand, the 104 changes were off by 29% of their measured mean size, and 99% of the 83 of 0.2 V or more had the right sign. Within one oxidation state, the 46 changes were off by 18% of their measured mean size, and 100% of the 35 of 0.2 V or more had the right sign. The check of ωB97M-V, whose marks were 0.3 V, 50% and 85%, was missed. For the 6 with this case's charges, the mean error was +0.29, with a standard deviation of 0.45. Too few have this ion or this ligand to give an error for those.", "standard potential against the hydrogen electrode, in V": {"ωB97M-V": 0.49, "PBE0-D3(BJ)": 0.18, "r²SCAN-D4": -0.27, "LC-ωPBE-D3(BJ)": 0.38}, "agreement": "The 4 methods differ in sign, and span 0.76, or 155% of ωB97M-V's value. They share the structures and the model of the water, whose errors aren't in that spread.", "in_another_continuum": {"ωB97M-V in C-PCM": 0.4}}], "change_per_unit_of_pH_V": -0.059, "free_energy's_parts_kJ_per_mol, with H₂ as the reductant": {"ωB97M-V energy in a vacuum": -14.0, "ωB97M-V SMD solvation": -56.2, "B3LYP-D4 nuclear motion, with spin and symmetry": 22.6, "total with no outer waters": -47.6, "ωB97M-V change to the model with outer waters": -30.2, "total with 12 outer waters": -77.8}, "species": [{"species": "[RuF(OH)₄(H₂O)]⁻", "spin": "triplet", "spins_tried": ["triplet", "singlet"], "ωB97M-V_⟨S²⟩": 2.009, "coordination_number": 6, "shape": "octahedral", "opposite_each_other": ["F and OH", "H₂O and OH", "OH and OH"], "bonds_to_the_centre": [{"donor": "F", "B3LYP-D4_lengths_Å": [1.974], "ωB97M-V_bond_orders": [0.43]}, {"donor": "OH", "B3LYP-D4_lengths_Å": [1.936, 1.94, 1.989, 1.99], "ωB97M-V_bond_orders": [0.68, 0.68, 0.55, 0.56]}, {"donor": "H₂O", "B3LYP-D4_lengths_Å": [2.163], "ωB97M-V_bond_orders": [0.24]}], "ωB97M-V_charges_e": {"Ru": 1.7, "F": -0.68, "OH, on average": -0.54, "H₂O": 0.16}, "ωB97M-V_spin_on_the_centre": 1.64, "most_positive_proton": {"on": "O", "ωB97M-V_charge_e": 0.438, "B3LYP-D4_bond_length_Å": 0.973}, "ωB97M-V_levels_eV": {"highest filled": -9.174, "lowest empty": -0.347}, "ωB97M-V_dipole_D": 5.24, "ωB97M-V_SMD_solvation_energy_kJ_per_mol": -358.4, "B3LYP-D4_zero_point_energy_kJ_per_mol": 211.3, "symmetry_number": 1, "searched": {"relaxations by the learned potential": 792, "constitutions ranked by DFT": 30, "forms that DFT began to relax": 34}, "other_forms": [{"form": "[RuF(OH)₄]⁻", "spin": "singlet", "shape": "trigonal bipyramidal", "donors": {"F": 1, "OH": 4}, "free_energy_above_it_with_no_outer_waters_kJ_per_mol": {"ωB97M-V": 14.7, "PBE0-D3(BJ)": 19.0, "r²SCAN-D4": 33.9, "LC-ωPBE-D3(BJ)": 24.2}}], "B3LYP-D4_harmonic_wavenumbers_cm⁻¹": "113 151 176 195 205 213 231 245 250 261 270 301 324 342 416 450 493 522 540 550 597 710 846 854 899 1005 1594 3729 3750 3760 3762 3764 3803", "B3LYP-D4_atoms_Å": "Ru 0.000 0.000 0.000; F -0.278 1.401 1.363; O -1.757 0.430 -0.828; O 0.840 1.277 -1.196; O 1.693 -0.542 0.894; O -1.034 -1.303 1.383; O 0.207 -1.499 -1.207; H -1.633 1.085 -1.532; H 1.797 1.314 -1.039; H 2.472 -0.119 0.500; H -0.493 -2.052 1.686; H -1.847 -1.694 1.019; H -0.518 -1.485 -1.853", "its_clusters_with_outer_waters": [{"hydrogen_bonds_given_to_the_outer_waters": 6, "hydrogen_bonds_taken_from_them": 8, "ωB97M-V_charge_on_them_e": -0.31, "B3LYP-D4_bonds_to_the_centre_Å": {"F": [1.949], "OH": [1.954, 1.958, 1.997, 2.006], "H₂O": [2.108]}, "ωB97M-V_chemical_potential_less_that_with_no_outer_waters_kJ_per_mol": -36.9}], "the_first_cluster's_B3LYP-D4_atoms_Å": "Ru 0.000 0.000 0.000; F -0.227 1.853 0.558; O -1.911 -0.022 -0.610; O 0.525 0.553 -1.804; O 1.871 0.033 0.698; O -0.644 -0.541 1.933; O 0.219 -1.892 -0.437; H -2.042 0.650 -1.307; H 1.502 0.588 -1.899; H 2.476 0.458 0.068; H -0.062 -1.195 2.426; H -1.561 -0.929 1.893; H -0.488 -2.184 -1.043; O -3.137 -1.367 1.364; H -2.923 -0.812 0.574; H -3.063 -2.289 1.023; O 0.814 -2.362 3.212; H 1.724 -2.245 2.845; H 0.460 -3.105 2.674; O 3.146 -2.026 1.791; H 3.918 -1.653 2.239; H 2.706 -1.250 1.340; O -2.247 -2.259 -2.094; H -2.246 -1.412 -1.575; H -1.606 -2.081 -2.815; O 2.644 -2.402 -1.550; H 3.182 -2.717 -0.807; H 1.750 -2.234 -1.149; O -0.252 -1.167 -3.737; H 0.534 -1.570 -4.133; H 0.080 -0.556 -3.021; O -0.114 -4.012 1.194; H 0.104 -3.236 0.611; H 0.464 -4.731 0.898; O 3.315 0.235 -1.918; H 3.769 0.390 -2.759; H 3.175 -0.744 -1.862; O -1.597 2.004 -2.751; H -1.861 1.507 -3.555; H -0.731 1.607 -2.499; O -2.718 -3.880 0.158; H -1.833 -4.061 0.545; H -2.518 -3.451 -0.702; O -2.150 0.355 -4.996; H -1.465 -0.264 -4.645; H -2.990 -0.115 -4.883; O 1.996 1.126 3.191; H 1.192 0.800 3.621; H 1.948 0.748 2.276"}, {"species": "[RuF(OH)₃(H₂O)₂]⁻", "spin": "doublet", "spins_tried": ["doublet", "quartet"], "ωB97M-V_⟨S²⟩": 0.753, "coordination_number": 6, "shape": "octahedral", "opposite_each_other": ["F and OH", "H₂O and OH", "H₂O and OH"], "bonds_to_the_centre": [{"donor": "F", "B3LYP-D4_lengths_Å": [2.047], "ωB97M-V_bond_orders": [0.35]}, {"donor": "OH", "B3LYP-D4_lengths_Å": [1.964, 1.991, 2.048], "ωB97M-V_bond_orders": [0.64, 0.57, 0.48]}, {"donor": "H₂O", "B3LYP-D4_lengths_Å": [2.182, 2.196], "ωB97M-V_bond_orders": [0.23, 0.22]}], "ωB97M-V_charges_e": {"Ru": 1.33, "F": -0.76, "OH, on average": -0.62, "H₂O, on average": 0.14}, "ωB97M-V_spin_on_the_centre": 0.88, "most_positive_proton": {"on": "O", "ωB97M-V_charge_e": 0.433, "B3LYP-D4_bond_length_Å": 0.972}, "ωB97M-V_levels_eV": {"highest filled": -7.805, "lowest empty": 0.722}, "ωB97M-V_dipole_D": 11.25, "ωB97M-V_SMD_solvation_energy_kJ_per_mol": -414.6, "B3LYP-D4_zero_point_energy_kJ_per_mol": 236.8, "symmetry_number": 1, "searched": {"relaxations by the learned potential": 528, "constitutions ranked by DFT": 20, "forms that DFT began to relax": 26}, "other_forms": [{"form": "[RuF(OH)₃]⁻", "spin": "quartet", "shape": "square planar", "donors": {"F": 1, "OH": 3}, "free_energy_above_it_with_no_outer_waters_kJ_per_mol": {"ωB97M-V": 1.6, "PBE0-D3(BJ)": -29.1, "r²SCAN-D4": -41.9, "LC-ωPBE-D3(BJ)": -17.3}}], "B3LYP-D4_harmonic_wavenumbers_cm⁻¹": "39 100 125 141 166 170 182 188 209 214 220 222 282 319 338 346 406 484 495 506 526 552 633 638 820 860 876 1580 1594 3727 3732 3742 3768 3778 3804 3806", "B3LYP-D4_atoms_Å": "Ru 0.000 0.000 0.000; F 1.859 -0.493 -0.699; O 0.525 -0.410 1.848; O -0.643 -1.916 -0.334; O 0.710 2.051 0.339; O -0.472 0.445 -2.083; O -1.865 0.507 0.478; H 0.276 -1.329 2.036; H -1.558 -1.975 -0.021; H 1.568 2.207 -0.090; H 0.874 2.213 1.283; H -0.909 1.301 -2.228; H -1.076 -0.221 -2.454; H -1.892 1.421 0.799", "its_clusters_with_outer_waters": [{"hydrogen_bonds_given_to_the_outer_waters": 6, "hydrogen_bonds_taken_from_them": 9, "ωB97M-V_charge_on_them_e": -0.42, "B3LYP-D4_bonds_to_the_centre_Å": {"F": [2.078], "OH": [1.986, 1.99, 2.068], "H₂O": [2.113, 2.174]}, "ωB97M-V_chemical_potential_less_that_with_no_outer_waters_kJ_per_mol": -67.1}], "the_first_cluster's_B3LYP-D4_atoms_Å": "Ru 0.000 0.000 0.000; F 1.392 -0.079 -1.542; O 1.210 -0.964 1.252; O -0.778 -1.790 -0.684; O 0.862 1.862 0.716; O -1.205 1.020 -1.403; O -1.457 0.161 1.340; H 0.939 -1.890 1.351; H -1.501 -2.060 -0.091; H 1.528 2.170 0.044; H 1.353 1.695 1.556; H -0.824 1.872 -1.747; H -1.442 0.429 -2.162; H -1.180 0.673 2.128; O -1.674 -1.079 -3.022; H -2.608 -1.314 -3.119; H -1.380 -1.481 -2.139; O 0.955 -3.772 -0.708; H 0.579 -4.460 -1.275; H 0.270 -3.029 -0.700; O -2.770 -2.114 1.530; H -3.681 -1.934 1.255; H -2.322 -1.217 1.545; O 2.957 -2.206 -1.828; H 2.336 -2.882 -1.468; H 2.399 -1.393 -1.828; O -0.737 1.761 3.640; H 0.210 1.507 3.577; H -0.783 2.636 3.224; O 2.486 2.300 -1.372; H 3.361 2.129 -0.946; H 2.155 1.395 -1.597; O -1.096 3.830 0.654; H -1.926 3.300 0.673; H -0.397 3.162 0.827; O 3.840 -1.028 0.576; H 2.896 -0.964 0.876; H 3.748 -1.507 -0.278; O -0.158 3.440 -1.984; H -0.494 3.753 -1.112; H 0.793 3.277 -1.836; O 4.757 1.464 -0.050; H 4.917 1.925 0.788; H 4.431 0.561 0.211; O 1.795 0.831 3.059; H 1.647 0.005 2.511; H 2.699 0.791 3.402; O -3.293 2.058 0.765; H -2.660 1.301 0.910; H -3.600 1.948 -0.147"}], "notes_on_the_results": {"doubts": ["[RuF(OH)₄(H₂O)]⁻: In a cluster with outer waters: It has an imaginary wavenumber of 108i cm⁻¹, which was counted as real, so it may not be a minimum."]}, "run_times": ["a search by a learned potential (OrbMol-v2, with a cheap continuum), with single points by B3LYP-D4 in C-PCM water in PySCF, 2 runs (3 to 13 atoms): 18 to 172 s each on 8 vCPUs (AMD EPYC).", "relaxation of the likeliest forms by B3LYP-D4 in C-PCM water, in PySCF, 8 runs (11 to 17 atoms): 145 to 1,125 s each on 8 vCPUs (AMD EPYC, Intel Xeon).", "a search by a learned potential (OrbMol-v2, with a cheap continuum), with single points and forces by B3LYP-D4 in C-PCM water in PySCF, 5 runs (13 to 17 atoms): 139 to 285 s each on 8 vCPUs (AMD EPYC).", "a search by a learned potential (OrbMol-v2, with a cheap continuum and a closed-shell stand-in for the centre), with single points and forces by B3LYP-D4 in C-PCM water in PySCF, 4 runs (13 to 14 atoms): 133 to 232 s each on 8 vCPUs (AMD EPYC, Intel Xeon).", "relaxation of the likeliest forms by B3LYP-D4 in C-PCM water, in PySCF, 2 runs (3 to 10 atoms): 17 to 335 s each on 4 vCPUs (AMD EPYC, Intel Xeon).", "vibrations by B3LYP-D4 in C-PCM water, in PySCF, 4 runs (2 to 10 atoms): 5 to 267 s each on 4 vCPUs (AMD EPYC, Intel Xeon).", "def2-TZVPD single points in PySCF, in four functionals in SMD water, and in ωB97M-V also in C-PCM and a vacuum, 19 runs (2 to 14 atoms): 5 to 541 s each on 4 vCPUs (AMD EPYC, Intel Xeon).", "vibrations by B3LYP-D4 in C-PCM water, in PySCF, 2 runs (13 to 14 atoms): 178 to 235 s each on 16 vCPUs (AMD EPYC, Intel Xeon).", "a search of outer waters by a learned potential (OrbMol-v2, with a cheap continuum), 2 runs (49 to 50 atoms): 502 to 1,026 s each on 32 vCPUs (AMD EPYC, Intel Xeon).", "relaxation with outer waters by B3LYP-D4 in C-PCM water, in PySCF, 4 runs (49 to 50 atoms): 940 to 2,278 s each on 16 vCPUs (AMD EPYC).", "a search of outer waters by a learned potential (OrbMol-v2, with a cheap continuum), with a closed-shell stand-in for the centre, 2 runs (49 to 50 atoms): 776 to 1,528 s each on 32 vCPUs (AMD EPYC, Intel Xeon).", "vibrations with outer waters by B3LYP-D4 in C-PCM water, in PySCF, 6 runs (49 to 50 atoms): 1,221 to 1,994 s each on 32 vCPUs (AMD EPYC).", "def2-TZVPD single points in PySCF, in three functionals in SMD water, 2 runs (49 to 50 atoms): 960 to 1,331 s each on 16 vCPUs (AMD EPYC, Intel Xeon).", "relaxation by B3LYP-D4 in C-PCM water, in PySCF (2 atoms): 17 s on 4 vCPUs (AMD EPYC)."]}